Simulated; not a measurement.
{"film": "amorphous In–Ga oxide (In:Ga = 2:1)", "defect": "an oxygen vacancy", "method": "Plane-wave PAW DFT in VASP 6.6.1, with the potentials In_d, Ga_d_GW, Zn, O and H, at 450 eV, in a periodic amorphous cell of about 72 metal atoms, made self-consistent at the one k-point (¼, ¼, ¼). Each run begins with a rough one in PBEsol, which in a charged cell gives a BRMIX warning, as it starts from neutral atoms. Every run is a single point at a structure that r²SCAN relaxed in our DFT code, in a cell that a learned potential had quenched. A defect's structure is a minimum from a search about one site. It needn't be the lowest there, nor its charge the stable one. The cell has one defect for about 100 O, and a uniform background cancels any charge. Its O are matched to the perfect film's by the least movement, which also names any vacant site, and a distance from the defect is from the nearest of that site and its H. r²SCAN and LAK are meta-GGAs, and HSE06 is a screened hybrid. A shift is a core electron's binding energy, as XPS sees it, less its element's mean in the perfect cell. An initial-state shift has no hole, and is that of the depth of r²SCAN's 1s level, for the metals too. A shift with the hole comes from the cost in total energy of taking an electron from one atom's O 1s, In 3d, Ga 2p or Zn 2p shell and out of the cell, while the valence electrons relax, without spin, and the atoms and the other core electrons are held. That cost less the 1s level's depth is set against its mean over eight O, or two atoms of that metal, drawn at random from the perfect cell, and the difference is added to the initial-state shift. A defect's cell is aligned with the perfect one on the levels of the half of the atoms that lie furthest from the defect. The atoms described are any hydroxyl's O, the nearest metal to any H on metal and, where electrons are trapped, the nearby metal or pair of metals whose spheres gain most s electrons in r²SCAN. Beside an H, those must also match the metals that hold the electrons in our DFT code. If that leaves no O or no metal, the most changed one is added, which is that within 4 Å whose 1s level the defect moves most, up or down. In, Ga and Zn count as bonded to O within 2.65, 2.35 and 2.5 Å, and to H within 2.45, 2.2 and 2.25, and H to O within 1.3.", "film's_making": "The film is modelled by 8 cubic, periodic and stoichiometric cells of 180 atoms, with no surface and no hydrogen of their own. A learned potential cooled each from a melt, at 10 K/ps from 1,900 to 700 K, at no pressure. r²SCAN relaxed the cells to zero pressure, though a cube keeps a shear stress of about 1 GPa, and aged them: it put a vacancy (neutral, and +2) or a proton at each O, or a hydride beside each metal atom, relaxed, undid that and relaxed again, and kept any form that was over 0.04 eV lower with no O–O or metal–metal bond. A wider search can still find lower ones. A sputtered or ALD film isn't made so, and its structure may differ.", "known_errors": "An initial-state shift can have the wrong sign beside a defect: in our first 450 or so defects, r²SCAN's hole added 0.4 to 1.0 eV at a hydroxyl, and took 0.3 to 1.0 eV from a metal with trapped electrons, 0.2 ± 0.1 from a hydride's metal and 0.1 ± 0.2 from an O beside a vacancy. Beside a charged defect that was alone, with no free carriers, the shifts would be roughly 0.2 eV higher for each positive charge and lower for each negative one, which can be 100% of them, and that isn't added. The few drawn atoms leave the zero of the shifts with a hole unsure by about 0.04 eV, or 8% of a shift of 0.5 eV. In five defects' cells, a cutoff of 600 eV or four k-points moved r²SCAN's shifts by at most 0.01 eV, or 2% of their mean size. Between gases, such shifts were within about 5% of those of PySCF with all electrons, though each metal had only two or three gases. No larger cell was tried, and no second code has repeated a film.", "lab_check": "Against hydroxyls' measured O 1s shifts in eight crystalline hydroxides and oxyhydroxides, r²SCAN's were 14% (0.16 eV) off on average, mostly too small, which passes our bar of 25%. LAK's and HSE06's were 12% off. In amorphous InGaZnO₄, ZnGa₂O₄ and ZnAl₂O₄, seven separations of O 1s from a metal's line, less the same in that metal's own oxide, were 92% (0.23 eV) off in r²SCAN, which misses that bar, though the sources themselves scatter by 0.1 to 0.3 eV. The shifts of metal–metal bonds in GaSe and InSe had the right sign and were 33% too small, but are too few for a test. No shift at a vacancy or a hydride was checked.", "series": "XPS shifts: oxygen vacancies in amorphous In–Ga oxide (In:Ga = 2:1)", "cell": {"name": "cell 5, site 160", "atoms_with_no_defect": "In48 Ga24 O108", "side_Å": 13.2, "film's_density_g/cm³": 6.44}, "charge": "0", "metals_about_the_vacant_site_in_the_perfect_film": "InGa2", "atoms_within_4_Å_of_the_defect_or_described_below,_by_their_numbers_in_this_cell,_xyz_in_Å": "the vacant site: 0.00 0.00 0.00; Ga 64: -1.29 0.36 0.66; In 40: 0.37 1.29 -1.57; Ga 51: 1.32 -1.62 0.03; O 173: 2.21 -0.27 -1.31; O 158: 0.40 -2.21 -1.46; O 152: 2.24 -0.42 1.41; O 172: -2.72 -0.06 -0.56; O 157: -1.40 2.04 1.56; O 118: -2.04 -0.66 2.04; O 165: 0.16 -2.74 1.21; In 32: -1.63 -1.72 -1.88; O 114: -1.10 0.10 -2.88; O 110: 2.04 2.41 -0.63; O 78: -1.42 2.68 -1.33; In 41: 3.41 0.89 0.05; Ga 53: 1.69 0.03 3.10; O 97: -2.43 -2.63 -0.18; O 80: 1.08 1.80 3.20; In 2: -3.01 1.40 -2.01; In 7: -1.07 -2.35 2.92; O 136: 0.40 -1.07 3.79; O 117: 2.67 -2.93 0.32; Ga 57: -0.77 2.14 3.28", "about_this_form": ["In r²SCAN this form's highest filled level lies 0.3 to 0.7 eV under the conduction edge. ", "The perfect film here is a lower form of the cell, to which the search for this defect led, though the drawn atoms are the first form's."], "atoms": [{"line": "O 1s of atom 152", "is": "the most changed O within 4 Å", "neighbours_(and_how_many_O_each_metal_has)": "Ga at 1.84 Å (4 O), Ga at 2.05 Å (5 O), In at 2.21 Å (6 O), In at 2.43 Å (6 O)", "from_the_defect_Å": 2.68, "in_the_perfect_film": "Ga at 1.82 Å (4 O), In at 2.17 Å (6 O), Ga at 2.23 Å (6 O), In at 2.28 Å (6 O)", "moved_from_there_Å": 0.16, "initial-state_shift_in_r²SCAN_eV": 0.69, "of_which_the_change_from_the_perfect_film_eV": 0.34, "shift_with_the_hole_eV": {"r²SCAN": 0.67, "LAK": 0.68, "HSE06": 0.67}}, {"line": "Ga 2p of atom 64", "is": "a metal with a share of the trapped electrons", "neighbours": "O at 1.87, 1.91 and 1.93 Å; nearest metal In at 2.93 Å", "from_the_defect_Å": 1.49, "in_the_perfect_film": "O at 1.82, 1.82, 1.86 and 1.87 Å; nearest metal Ga at 3.17 Å", "moved_from_there_Å": 0.33, "s_electrons_gained_in_r²SCAN": 0.1, "initial-state_shift_in_r²SCAN_eV": 0.1, "of_which_the_change_from_the_perfect_film_eV": 0.3, "shift_with_the_hole_eV": {"r²SCAN": -0.58, "LAK": -0.62, "HSE06": -0.63}}, {"line": "In 3d of atom 40", "is": "a metal with a share of the trapped electrons", "neighbours": "O at 2.20, 2.22, 2.27, 2.30 and 2.44 Å; nearest metal Ga at 2.93 Å", "from_the_defect_Å": 2.07, "in_the_perfect_film": "O at 2.15, 2.16, 2.20, 2.25, 2.28 and 2.35 Å; nearest metal Ga at 3.32 Å", "moved_from_there_Å": 0.11, "s_electrons_gained_in_r²SCAN": 0.09, "initial-state_shift_in_r²SCAN_eV": 0.68, "of_which_the_change_from_the_perfect_film_eV": 0.24, "shift_with_the_hole_eV": {"r²SCAN": 0.08, "LAK": 0.11, "HSE06": 0.03}}], "other_atoms_within_4_Å": {"columns": "the atom (and its neighbours), its distance from the defect in Å, its initial-state shift in r²SCAN, and the change in that from the perfect film, in eV", "rows": ["Ga 51 (5 O, was 6 O) 2.09 0.29 0.39", "O 173 (In2Ga2) 2.58 0.55 0.21", "O 158 (InGa2) 2.68 -0.56 0.16", "O 172 (In3Ga) 2.78 0.07 0.00", "O 157 (InGa2) 2.93 0.22 -0.09", "O 118 (InGa2) 2.96 -0.20 -0.05", "O 165 (In3Ga) 3.00 0.21 0.15", "In 32 (6 O) 3.02 0.07 0.10", "O 114 (In3Ga) 3.09 0.27 -0.05", "O 110 (In2Ga) 3.21 0.15 0.02", "O 78 (In3) 3.31 0.15 0.06", "In 41 (6 O) 3.52 0.25 0.09", "Ga 53 (4 O) 3.53 0.38 0.12", "O 97 (In3) 3.59 -0.76 0.06", "O 80 (InGa2) 3.82 0.66 0.00", "In 2 (6 O) 3.88 0.23 0.06", "In 7 (6 O) 3.90 -0.11 0.04", "O 136 (In2Ga2) 3.95 0.09 0.05", "O 117 (In2Ga2) 3.97 0.07 0.11", "Ga 57 (4 O) 3.99 0.45 0.01"]}, "initial-state_shifts_in_r²SCAN_of_the_cell's_107_O": {"mean_change_from_the_perfect_film_of_the_14_within_4_Å_eV": 0.07, "greatest_eV": {"here": 0.8, "at_the_same_sites_in_the_perfect_film": 0.82}, "number_over_+0.8_eV": {"here": 1, "at_the_same_sites_in_the_perfect_film": 2}}, "mean_seconds_for_one_hole_on_16_vCPUs,_with_the_last_two_starting_from_r²SCAN's_orbitals": {"the start in PBEsol": 269, "r²SCAN": 414, "LAK": 636, "HSE06": 2616}, "run_times": ["r²SCAN ground state, with core levels and field gradients, in VASP, 2 runs (179 to 180 atoms): 797 to 864 s each on 16 vCPUs (AMD EPYC).", "single points with a core hole in r²SCAN, then LAK, then HSE06, in VASP, 3 runs (179 atoms): 2,855 to 5,191 s each on 16 vCPUs (AMD EPYC).", "LAK ground state, with core levels and field gradients, in VASP (179 atoms): 693 s on 16 vCPUs (Intel Xeon).", "HSE06 ground state, with core levels and field gradients, in VASP (179 atoms): 3,118 s on 16 vCPUs (AMD EPYC)."]}